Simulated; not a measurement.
{"formula": "CaPd3Ga2", "space_group": "P6/mmm", "property": "electric field gradients and quadrupole couplings", "method": {"name": "r²SCAN", "program": "our DFT code", "known_error": "In our tests on 74 crystals, 83 quadrupole couplings of various elements lay typically 10% from the measured ones, and within 25% four times in five, though small ones can be far off."}, "notes": ["The gradients are for atoms at rest. Vzz is the tensor's principal value of largest size. A coupling is the size of eQVzz/h, for the isotope's tabulated quadrupole moment Q (Stone, IAEA, INDC(NDS)-0833, 2021).", "The gradient at Pd is what is left of large parts that cancel. In our repeats of gradients over 0.3 × 10²¹ V/m² that passed our other checks, our DFT code's and VASP's sizes differed by over a quarter at 3 of 36 sites of Pd and 12 of 55 of Pt."], "caution": "Some of these results are doubtful; see the notes after them.", "structure": {"cell": {"a": 5.6, "c": 3.929}, "sites": [["Ca", "1a", 0, 0, 0], ["Pd", "3g", 0.5, 0, 0.5], ["Ga", "2c", "1/3", "2/3", 0]], "relaxed_in": "r²SCAN", "starting_structure": "a calculated one from the Open Quantum Materials Database"}, "values": {"sites": {"Ca": {"Vzz_1e21_V_per_m2": 1.08, "asymmetry": 0.0, "isotope": "43Ca", "quadrupole_coupling_size_MHz": 1.06, "highest_NQR_line_MHz": 0.228}, "Pd": {"Vzz_1e21_V_per_m2": -6.19, "asymmetry": 0.06, "isotope": "105Pd", "quadrupole_coupling_size_MHz": 98.9, "highest_NQR_line_MHz": 29.6}, "Ga": {"Vzz_1e21_V_per_m2": -7.88, "asymmetry": 0.0, "Vzz_axis": "along c", "isotope": "69Ga", "quadrupole_coupling_size_MHz": 32.6, "highest_NQR_line_MHz": 16.3}}}, "ground_state": {"method": "r²SCAN", "program": "our DFT code", "energy_above_hull_meV_per_atom": 11, "magnetic_order": "none"}, "notes_on_the_results": {"notes": ["By Löwdin's projections, Ga's p orbital along the axis of Vzz holds 0.86 electrons, and the two across it 0.74 each on average. These counts move charge from anions to cations, so they compare only between sites with like neighbours, and to about 0.03 electron. In our tests an imbalance of under 0.2 electron followed the gradient poorly.", "At Ca and Pd, a coarser mesh of k-points may change the gradient by up to a quarter, or by 0.04 × 10²¹ V/m² where it is small.", "The remaining notes are on the crystal's structure and ground state.", "The crystal lies 11 meV per atom above another structure of this formula, one from our own calculations in space group Imma."]}, "run_times": {"this_property": ["Our DFT code, r²SCAN single point with electric field gradients (6 atoms, 4,725 k-points): 11 s on 16 vCPUs (AMD EPYC).", "Our DFT code, r²SCAN single point with electric field gradients (6 atoms, 2,304 k-points): 19 s on 4 vCPUs (AMD EPYC).", "Our DFT code, r²SCAN single point (6 atoms, 1,053 k-points): 17 s on 4 vCPUs (AMD EPYC).", "Together these used 5.3 vCPU-minutes."]}}